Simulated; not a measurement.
{"material": "amorphous Si₂₀S₅₃Te₂₇", "family": "infrared chalcogenide glasses", "design": {"base": "S", "second": "Te", "second_percent": 27, "third": "Si", "third_percent": 20, "fourth": null, "fourth_percent": 0}, "nominal_atomic_percent": {"S": 53.0, "Si": 20.0, "Te": 27.0}, "method": "One cell of this glass, which learned potentials quenched from the melt and DFT then relaxed. One cell's values scatter about the glass's. The melts were cooled under a load, which was chosen to bring six trial glasses near their measured densities. So fast a quench leaves more disorder than a real glass has, and the composition may really crystallise or unmix. VASP then calculated the cells in r²SCAN+rVV10 at one k-point, without spin. A cell counts as relaxed if no force is over 0.15 eV/Å. A learned potential proposes how the ions follow a strain or a field, and directions in which it slides are pinned. That can leave one cell's modulus a fifth too high. The moduli are Voigt's averages, an upper bound. Neighbours are counted within 0.4 Å of the sum of their covalent radii but not across four-membered rings, and their means are over the atoms. The mean bond length averages each kind of bond's median. The formation energy is from the elements' crystals and molecules, whose runs had their own cutoff and k-meshes, with no correction. The electrons' responses are plain r²SCAN's. The spectrum is of independent electrons on a finer mesh, with the empty bands raised by HSE06's shift. Tauc's line is fitted where α is 100,000 to 400,000 per cm. The index is at 1550 nm, from that spectrum alone. The index leaves out the defects' absorption, below the Tauc gap or under 0.25 eV in r²SCAN. A nearly gapless cell's index can be a fifth from the others'.", "check_against_measurements": {"summary": "Against measurements on chalcogenide films and glasses, this method's mean error, and its root-mean-square error in a change, were: density 3% low and 4% (32 cases, and 1 with no value); Young's modulus 14% low and 20% (32 cases); index 7% high and 11% (18 cases); dielectric constant κ 4% high and 24% (8 cases, and 2 with no value); Tauc gap 22% low and 29% (27 cases). Over amorphous materials of all sorts, they were 1% high and 2% for 50 bond lengths, and 1% high and 13% for 53 coordination numbers. Between like materials the Tauc gap did no better than predicting no change. There were too few cases to judge dielectric constant κ. No formation energy or thermal conductivity was compared.", "properties": {"density": {"bar": "met", "least_change_taken_as_resolved": "10%"}, "Young's modulus": {"bar": "missed, with an error in a change of 20%, against a bar of 13% and 44% for predicting no change", "least_change_taken_as_resolved": "22%"}, "refractive index": {"bar": "missed, with an error in a change of 11%, against a bar of 3.5% and 22% for predicting no change", "least_change_taken_as_resolved": "13%"}, "mean bond length": {"bar": "missed, with an error in a change of 2.7% among films, against a bar of 2% and 22% for predicting no change", "least_change_taken_as_resolved": "4%"}, "mean coordination number": {"bar": "missed, with an error in a change of 13% (15% among films), against a bar of 10% and 69% for predicting no change", "least_change_taken_as_resolved": "17%"}}, "failed": {"Tauc gap, between like materials": "an error in a change of 29%, against a bar of 9% and 24% for predicting no change"}}, "atoms_in_the_cell": {"S": 53, "Si": 20, "Te": 27}, "density_g_per_cm3": 3.195, "youngs_modulus_gpa": 14.504, "mean_coordination": 2.46, "mean_bond_length_angstrom": 2.29, "formation_energy_ev_per_atom": -0.348, "static_dielectric_constant": 11.149, "refractive_index": 2.727, "tauc_gap_ev": 0.777, "bulk_modulus_gpa": 10.954, "shear_modulus_gpa": 5.669, "electronic_dielectric_constant": 7.255, "hse06_gap_between_levels_at_gamma_ev": 1.346, "failures": [], "structure_from_the_learned_potential": {"cubic_cell_side_angstrom": 14.264, "positions_angstrom": {"S": [[5.686, 10.567, 11.749], [9.577, 6.729, 0.233], [5.12, 13.233, 7.058], [13.466, 9.555, 11.67], [12.855, 12.639, 10.204], [8.426, 10.223, 9.603], [1.382, 8.297, 14.182], [9.277, 2.288, 7.121], [13.083, 12.448, 6.675], [11.303, 3.876, 4.809], [7.649, 4.813, 12.3], [3.546, 0.384, 13.684], [1.401, 3.281, 14.217], [12.265, 6.946, 6.065], [8.384, 1.974, 3.905], [3.149, 4.557, 5.814], [12.715, 1.478, 7.768], [11.784, 4.614, 8.38], [2.68, 9.0, 10.945], [1.351, 4.056, 8.882], [1.696, 13.739, 8.639], [7.09, 11.268, 8.44], [3.652, 11.044, 14.09], [3.566, 6.412, 8.816], [6.658, 9.35, 0.86], [10.789, 3.765, 13.44], [1.333, 1.538, 11.287], [7.855, 13.123, 11.101], [6.571, 0.404, 7.003], [4.692, 3.042, 8.489], [10.232, 13.163, 8.038], [1.963, 5.731, 11.923], [12.322, 9.038, 0.506], [0.065, 7.157, 9.316], [4.59, 7.581, 13.4], [8.055, 5.009, 8.573], [10.096, 14.155, 13.159], [6.968, 1.445, 13.012], [10.147, 6.438, 10.985], [0.786, 10.404, 8.668], [4.619, 0.014, 10.499], [11.62, 9.817, 8.508], [7.12, 12.73, 0.418], [9.164, 10.328, 12.871], [6.616, 7.33, 10.405], [11.842, 6.092, 2.45], [1.717, 12.363, 11.589], [11.166, 0.323, 4.846], [10.144, 2.047, 10.204], [9.735, 10.631, 1.762], [10.17, 9.607, 7.067], [4.288, 3.162, 12.181], [12.946, 6.259, 13.213]], "Si": [[13.695, 8.258, 13.352], [2.561, 2.138, 12.917], [8.126, 10.83, 0.4], [11.691, 6.983, 0.529], [11.738, 14.096, 6.827], [10.096, 2.16, 5.158], [2.629, 7.65, 12.577], [9.614, 5.459, 12.774], [0.672, 8.965, 10.239], [7.748, 11.018, 11.452], [11.936, 11.924, 8.417], [0.649, 12.243, 9.755], [1.751, 5.927, 9.783], [3.232, 4.491, 7.889], [8.119, 5.849, 10.469], [2.471, 14.112, 10.607], [7.996, 13.835, 13.082], [4.992, 1.142, 12.294], [5.168, 9.668, 13.626], [11.009, 2.635, 8.357]], "Te": [[13.437, 2.568, 2.875], [0.575, 8.308, 3.658], [8.597, 7.261, 4.295], [5.478, 2.451, 6.256], [2.036, 1.943, 5.493], [6.816, 7.46, 7.99], [3.229, 10.871, 2.286], [9.302, 2.685, 1.752], [5.133, 2.254, 2.456], [13.65, 1.717, 0.292], [5.169, 9.762, 8.274], [11.99, 2.759, 11.624], [6.336, 5.701, 4.647], [14.177, 5.554, 2.865], [4.189, 8.3, 5.464], [6.926, 9.776, 4.696], [2.32, 2.716, 2.856], [10.78, 0.379, 1.163], [6.139, 4.741, 2.044], [10.387, 5.471, 6.541], [9.09, 11.462, 3.953], [11.299, 8.957, 5.02], [3.107, 7.57, 2.956], [5.108, 12.259, 4.774], [1.133, 13.583, 4.601], [2.419, 13.636, 2.202], [2.796, 10.846, 5.426]]}}, "structure_relaxed_by_dft": {"cubic_cell_side_angstrom": 14.367, "positions_angstrom": {"S": [[5.634, 10.668, 11.835], [9.633, 6.856, 0.145], [5.052, 13.416, 6.694], [13.573, 9.601, 11.738], [13.095, 12.695, 10.239], [8.314, 10.438, 9.573], [1.357, 8.377, 14.308], [9.518, 2.206, 7.289], [13.171, 12.418, 6.69], [11.483, 3.756, 4.831], [7.713, 4.872, 12.378], [3.431, 0.364, 13.773], [1.059, 3.161, 14.126], [12.382, 6.865, 6.306], [8.45, 2.046, 4.061], [3.038, 4.823, 5.997], [12.962, 1.403, 7.62], [11.962, 4.565, 8.407], [2.684, 9.007, 11.044], [1.422, 4.025, 9.115], [1.808, 13.683, 8.612], [6.895, 11.411, 8.463], [3.615, 11.112, 14.23], [3.649, 6.372, 9.002], [6.67, 9.474, 0.835], [10.854, 3.854, 13.461], [1.244, 1.337, 11.264], [7.814, 13.274, 11.155], [6.598, 0.355, 6.96], [4.642, 2.939, 8.53], [10.409, 13.266, 8.156], [1.964, 5.78, 12.11], [12.428, 9.069, 0.544], [0.128, 7.127, 9.425], [4.584, 7.676, 13.527], [8.063, 5.043, 8.664], [10.001, 0.01, 13.321], [6.846, 1.488, 13.108], [10.193, 6.508, 11.019], [0.819, 10.349, 8.702], [4.639, 0.016, 10.587], [11.625, 9.921, 8.729], [7.046, 12.845, 0.336], [9.121, 10.484, 12.886], [6.666, 7.402, 10.511], [11.895, 5.984, 2.309], [1.857, 12.321, 11.568], [11.151, 0.204, 4.895], [10.736, 1.826, 10.331], [9.649, 10.806, 1.775], [10.345, 9.678, 7.142], [4.074, 3.147, 12.243], [13.017, 6.344, 13.254]], "Si": [[13.784, 8.329, 13.446], [2.365, 2.036, 12.931], [8.1, 10.973, 0.329], [11.747, 7.032, 0.462], [11.876, 14.117, 6.847], [10.216, 2.106, 5.274], [2.613, 7.717, 12.72], [9.675, 5.545, 12.811], [0.682, 8.963, 10.326], [7.678, 11.165, 11.486], [12.088, 11.993, 8.502], [0.76, 12.212, 9.757], [1.814, 5.927, 9.961], [3.254, 4.478, 8.065], [8.161, 5.908, 10.545], [2.51, 14.115, 10.596], [7.907, 14.001, 13.132], [4.861, 1.165, 12.393], [5.144, 9.764, 13.733], [11.336, 2.577, 8.408]], "Te": [[13.854, 2.04, 3.05], [0.689, 7.731, 4.12], [8.903, 7.242, 4.571], [5.895, 2.601, 6.45], [2.116, 2.548, 5.454], [6.869, 7.488, 8.095], [3.08, 10.826, 2.292], [9.397, 2.727, 1.932], [5.369, 2.626, 2.344], [13.485, 1.603, 0.377], [5.078, 9.732, 8.366], [12.278, 3.056, 11.708], [6.503, 5.866, 4.841], [14.237, 5.524, 2.637], [4.206, 8.585, 5.624], [7.049, 10.147, 4.835], [2.651, 2.941, 2.749], [10.602, 0.304, 1.276], [6.317, 5.173, 2.153], [10.389, 5.334, 6.444], [8.85, 11.946, 3.774], [11.707, 8.897, 5.291], [3.182, 7.675, 2.987], [5.205, 12.331, 4.419], [0.744, 14.065, 4.213], [2.881, 13.812, 2.56], [2.878, 11.036, 5.48]]}}, "run_times": ["melt and quench on a learned NEP in LAMMPS, and an anneal on PET-MAD-S 1.6, 6 runs (100 atoms): 1,359 to 1,423 s each on 4 vCPUs (AMD EPYC).", "r²SCAN+rVV10 relaxation in VASP, 6 runs (100 atoms): 538 to 1,885 s each on 16 vCPUs (AMD EPYC, Intel Xeon).", "r²SCAN response to a field in VASP, with no result, 2 runs: 105 to 4,987 s each on 16 vCPUs (AMD EPYC).", "r²SCAN+rVV10 elastic constants in VASP, 6 runs (100 atoms): 1,083 to 1,577 s each on 16 vCPUs (AMD EPYC, Intel Xeon).", "HSE06 levels in VASP, 4 runs (100 atoms): 154 to 1,188 s each on 16 vCPUs (Intel Xeon).", "r²SCAN optical spectrum in VASP, 4 runs (100 atoms): 511 to 912 s each on 16 vCPUs (AMD EPYC, Intel Xeon).", "r²SCAN response to a field in VASP, 2 runs (100 atoms): 2,970 to 4,806 s each on 16 vCPUs (AMD EPYC).", "r²SCAN+rVV10 force constants in VASP, 2 runs (100 atoms): 577 to 737 s each on 16 vCPUs (AMD EPYC, Intel Xeon)."]}